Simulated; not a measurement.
{"formula": "CaInF5", "space_group": "C2/c", "property": "refractive index and optical absorption", "method": {"name": "r²SCAN by independent particles, moved to HSE06's gap, without excitons, local fields, phonons or spin–orbit coupling", "program": "dft", "known_error": "In our tests on 54 crystals with direct gaps over 1.2 eV, it missed the refractive index measured below the gap by 3% on average, while Abbe numbers were about a quarter too high, and absorption near the edge was often only half the measured."}, "notes": ["The onsets rest on HSE06's gap, which is too narrow in such halides, and leave out excitons, which lower a real edge and so take back part of that error. In our tests on five, that gap lay from 1.5 eV under the measured edge of absorption to 0.3 above it.", "The remaining notes are on the crystal's structure and ground state.", "The gap of a halide in r²SCAN is typically 25 to 35% too narrow, by our tests."], "structure": {"cell": {"a": 9.325, "b": 6.735, "c": 7.945, "beta": 115.2}, "sites": [["Ca", "4e", 0, 0.4613, 0.25], ["In", "4a", 0, 0, 0], ["F", "4e", 0, 0.1044, 0.25], ["F", "8f", 0.0122, 0.3052, 0.9661], ["F", "8f", 0.2397, 0.025, 0.6255]], "relaxed_in": "r²SCAN", "starting_structure": "a calculated one, made by putting other elements into a structure from the Materials Project or the Crystallography Open Database and relaxing it with the learned potential PET-OMat"}, "values": {"refractive_index_at_long_wavelengths": 1.41, "electronic_permittivity": 2.0, "refractive_index_at_589_nm": 1.42, "refractive_index_at_589_nm_by_polarisation": {"along c": 1.41, "along b": 1.42, "perpendicular to the bc plane": 1.43}, "birefringence_at_long_wavelengths": 0.014, "birefringence_at_589_nm": 0.015, "abbe_number": 86, "onset_of_direct_absorption_at_1_per_μm_eV": 7.73, "onset_above_band_gap_eV": 0.36, "onset_of_direct_absorption_at_10_per_μm_eV": 8.32, "direct_absorption_at_589_nm_per_μm": 0, "efficiency_of_an_ideal_solar_cell_0.5_μm_thick_by_direct_absorption_percent": 0.0}, "ground_state": {"method": "r²SCAN", "program": "dft", "energy_above_hull_meV_per_atom": 32, "magnetic_order": "none"}, "notes_on_the_results": {"notes": ["Every transition is moved up by 1.45 eV, which makes the least direct gap 7.39 eV, as in HSE06. The band gap in HSE06 is 7.37 eV, and without phonons nothing is absorbed between the two.", "The transition across r²SCAN's least direct gap, at Γ, is forbidden or nearly so: its Kane energy 2|p|²/m is under 0.01 eV. The first transition at that point whose mean Kane energy is 1 eV or more lies 0.38 eV higher.", "Direct absorption that is under 1 per μm, but can still matter in a thick piece, begins at the least direct gap of 7.39 eV.", "Some polarisation reaches 1 per μm at 7.68 eV, and at 7.83 eV all of them do, a spread of 0.16 eV. The first polarisation lies along b and the last perpendicular to the bc plane, 90° apart.", "Up to 14 eV, the mean ε₂, smoothed, has peaks of 1.1 at 9.9 eV, 2.2 at 12.2 eV and 1.7 at 13.7 eV."]}, "run_times": {"this_property": ["HSE06 single point with band energies (14 atoms, 30 k-points, bands at 5 k-points): 18 s on 16 vCPUs (Intel Xeon).", "r²SCAN single point with independent-particle optics, 2 runs (14 atoms, 75 k-points): 18 s (1 k-point for the optics, 42 empty bands) and 3.3 min (60 empty bands) on 4 vCPUs (AMD EPYC).", "Together these used 19 vCPU-minutes."]}}